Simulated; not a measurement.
{"formula": "La2Au4InSn3", "space_group": "P-4m2", "property": "optical response and colour of a metal", "method": {"name": "r²SCAN", "program": "dft", "known_error": "In our tests on 21 metals, its reflectance near 633 nm missed the measured one by 4 percentage points in the median, but by 19 to 28 in copper, TiN and AuAl₂, and in an earlier test by 38 in VN."}, "notes": ["The spectrum is that of independent particles, without local fields or spin–orbit coupling. The free electrons' damping isn't calculated, but taken as 0.1 eV. The transitions between bands are smeared by 0.1 eV, and their lifetimes, which would smooth peaks and dips, are left out.", "A reflectance is a flat surface's at normal incidence, and the colour is that of its mirror reflection in daylight. They and ε are means over polarisations. The film is free-standing and has that mean ε, and the sunlight is AM1.5G. The sphere is far smaller than the wavelength, and a value for a range is a mean over photon energy.", "r²SCAN puts the filled d bands of Au too high, so any transitions from them begin too low, in a true metal by some tenths of an eV. r²SCAN misplaces the f levels of La, so the transitions from or to them are unreliable.", "The lowest plasmon is taken as the first energy at which ε₁ rises through zero with an ε₂ under 2, or under 5 if that zero is sharp. The strongest peak of energy loss can lie far higher. Over 8 eV ε₁ often grazes zero, so the plasmon can be many eV wide, and another zero could have counted. Its energy hasn't been tested against measurement."], "structure": {"cell": {"a": 4.636, "c": 11.303}, "sites": [["La", "2g", 0, 0.5, 0.2355], ["Au", "1a", 0, 0, 0], ["Au", "1b", 0.5, 0.5, 0], ["Au", "2g", 0, 0.5, 0.6356], ["In", "1c", 0.5, 0.5, 0.5], ["Sn", "1d", 0, 0, 0.5], ["Sn", "2g", 0, 0.5, 0.8691]], "relaxed_in": "r²SCAN", "starting_structure": "a calculated one from the Alexandria database"}, "values": {"unscreened_plasma_energy_of_free_electrons_eV": 4.57, "least_unscreened_plasma_energy_over_polarisations_eV": 3.73, "polarisation_of_plasmon_and_onset": "across c", "lowest_plasmon_eV": 11.69, "interband_onset_eV": null, "reflectance_percent": {"450 nm": 54, "550 nm": 54, "633 nm": 57, "650 nm": 57}, "permittivity_at_633_nm": {"ε1": -2.0, "ε2": 23}, "interband_ε2": {"0.5 eV": 53, "0.75 eV": 30, "1 eV": 20, "1.25 eV": 19, "1.5 eV": 20, "2 eV": 22, "3 eV": 13, "5 eV": 6.8}, "plasmonic_quality_−ε1/ε2_at_633_nm": 0.08, "colour_CIELAB": {"L*": 79, "a*": 3, "b*": 1, "C*": 3}, "sunlight_absorbed_by_an_opaque_piece_percent": 42, "daylight_through_a_10_nm_film_percent": 24, "width_of_hyperbolic_range_eV": 0.0, "absorption_of_a_small_sphere_in_water_um2_per_um3": {"400 to 700 nm": 15, "700 to 1350 nm": 6.3}, "mean_interband_ε2_from_800_to_2500_nm": 25}, "ground_state": {"method": "r²SCAN", "program": "dft", "energy_above_hull_meV_per_atom": 0, "magnetic_order": "none"}, "notes_on_the_results": {"notes": ["The free electrons' plasma energy is 4.57 eV (4.9 across c and 3.7 along c). The plasmon is given for light polarised across c, where the crystal conducts best. That polarisation's ε₁ first rises through zero at 1.29 eV, but with an ε₂ of 19 that is too damped to count as a plasmon. The lowest zero that is sharp, or has little loss, is the plasmon at 11.69 eV.", "Up to 8 eV, the mean ε₂ of the transitions between bands has a local peak of 24 at 1.8 eV. For light polarised across c, the ε₂ of the transitions between bands is already over 1 at 0.3 eV, the lowest energy that is looked at, so no onset is given. A clear window, in which it stays under 1 just above the plasmon, is looked for only where the plasmon lies under 5 eV.", "At 633 nm, by axis, ε is −3.1 + 26i across c and 0.30 + 17i along c. Depending on the polarisation, it reflects 60% across c and 51% along c, a contrast of 9 points.", "The absorption of a small sphere of it in water has no strong, clear peak between 0.5 and 5 eV, but rises to 76 μm² per μm³ by 5 eV. The sphere's plasmon needs ε₁ near −3.5 and a small ε₂.", "From 1.89 eV to 2.70 eV, ε₁ is negative for one polarisation and positive for another, and that is the widest of several such stretches. But to count as hyperbolic it has to be larger in size than ε₂ in both, and no such range is 0.05 eV wide. Within that stretch it comes nearest at 2.44 eV, where ε is −1.9 + 17i across c and 0.85 + 16i along c."]}, "run_times": {"this_property": ["r²SCAN single point with independent-particle optics (10 atoms, 256 k-points, 128-point k-mesh for the optics, 170 bands, k·p interpolation between the k-points): 2.8 min on 4 vCPUs (AMD EPYC)."]}}